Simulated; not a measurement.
{"film": "amorphous In–Ga–Zn oxide (In:Ga:Zn = 5:1:6)", "defect": "an added water molecule", "series": "Water molecules in amorphous In–Ga–Zn oxide (In:Ga:Zn = 5:1:6), from site to site", "method": "Plane-wave PAW DFT in our DFT code, at the one k-point (¼, ¼, ¼) and at the film's own fixed lattice. r²SCAN found the structures, with the middle of a smooth cutoff at 330 eV in the searches and then at 540 eV. HSE06, DD-PBE0 and HISS are single points at those structures, at 510 eV. DD-PBE0 has 1/ε∞ = 0.256 of exact exchange, by the film's calculated ε∞, and HISS is a double range-separated hybrid. An even number of electrons was relaxed without spin, and then tested for a lower magnetic state in r²SCAN, but not in the hybrids. \"HSE06, relaxed\" is no single point, but has each structure converged again in HSE06. At each charge DFT relaxed starting structures about the site. Where a first round of those gave a form of the wanted sort, with an even number of electrons, a learned potential proposed more. The lowest form of that sort was taken, which needn't be the lowest in the cell. Where hops were searched, it then settled, step by step, into any lower minimum that it reaches with its charge kept, either over less than 0.2 eV or, if that minimum is no hop away, by a way no higher than its lowest hop. The film wasn't annealed about it. Only the neutral molecule was searched, whole or split into two hydroxyls. For those, each H in turn was also tried on every O within 6 Å of the chosen one, so they needn't be neighbours. The first starts lay within about 3.5 Å of the chosen O, and were followed wherever they relaxed to. No dispersion correction was added, which would lower a molecule's energy in the film. Its turning and rattling are treated as harmonic vibrations, which is crude in a wide void. A formation energy counts from the free molecule at rest. The edges are from a 2×2×2 mesh through Γ. Electrons that spread over more than a quarter of the atoms are the band's, and give no value. Atoms' charges and spins, lengths and harmonic wavenumbers are r²SCAN's, the last with all but the defect's own atoms held. A free energy adds the ideal gases, those atoms' modes and an O₂'s spin states, less the chosen O's three modes for each O of the film that those atoms include or replace, and no other change in the film's vibrations or edges. To see whether the glass itself had relaxed, each of r²SCAN's forms was undone and relaxed, which can miss a gain. A form one hop away wasn't, and may include one. It's the end of a hop that was recorded, and others may end lower. In, Ga and Zn count as bonded to O, F or N within 2.65, 2.35 and 2.5 Å, and to Cl within 0.35 more. Two anions are bonded within 2.1 Å, or 2.3 with Cl. A metal's count of O leaves out an added O₂. Its bond to O is broken or made if it passes that length by 0.15 Å on both sides. Coordinates are in Å from the middle of the defect's anions, or from the O that has most of a lone hole, as are a form's distances to the chosen site and to other forms. The film's change leaves out any atom that is added or taken out, with its bonds.", "film's_making": "The film is modelled by 7 cubic, periodic and stoichiometric cells of 162 atoms, with no surface and no hydrogen of their own. A learned potential cooled each from a melt, at 10 K/ps from 1,900 to 700 K, at no pressure. 1 more of this film's cells was dropped for beginning to crystallise. r²SCAN relaxed the cells to zero pressure, though a cube keeps a shear stress of about 1 GPa, and aged them: it put a vacancy (neutral, and +2) or a proton at each O, or a hydride beside each metal atom, relaxed, undid that and relaxed again, and kept any form that was over 0.04 eV lower with no O–O or metal–metal bond. A wider search can still find lower ones. A sputtered or ALD film isn't made so, and its structure may differ.", "known_errors": "At 30 sites of ten such defects in three compositions, r²SCAN's search was repeated with up to twice the starts and other random shakes. Of their 55 forms, 51 kept their energy within 0.05 eV. The other four differed by 0.3 to 0.5 eV (20 to 35% of r²SCAN's mean gap), two each way, so a search can miss a lower form. In cells four times as large, relaxed again in r²SCAN at the lower cutoff and with no new search, 55 formation energies moved by 0.13 eV, and 39 levels by 0.12 (root mean squares; both about 9% of that gap). Those of charged added O, of two holes and of two trapped electrons moved by up to 0.5. At the same structures, 16 r²SCAN levels differed in VASP by 0.04 eV, and 47 formation energies by 0.08 (root mean squares; 3 and 6% of that gap).", "lab_check": "No energy or level of this defect in an amorphous film was compared with a measurement, so those and their trends with composition are unchecked. In crystals, the enthalpies of making Zn(OH)₂, GaOOH and In(OH)₃ from their metals' oxides and water vapour were compared with measured ones, at 298 K and with r²SCAN's harmonic modes. HSE06's were 20% off (0.14 eV for each H₂O; a root mean square), within our bar of 0.2 eV, DD-PBE0's 19%, HISS's 18% and r²SCAN's 6%. HSE06's changes between metals were off by 97% of the measured changes (0.2 eV), which misses our bar of 50%, mostly as it binds GaOOH's water too weakly. The other hybrids' were about as far off, and r²SCAN's by 25%.", "cell": {"atoms": "In30 Ga6 Zn36 O90", "side_Å": 12.78, "film's_density_g/cm³": 6.14}, "site": "cell 5, site 151, an O that was chosen beside its cell's widest void", "cell's_gap_eV": {"r²SCAN": 1.11, "HSE06": 2.16, "DD-PBE0": 2.91, "HISS": 3.03, "HSE06, relaxed": 2.22}, "charges": [{"charge": "0", "starting_structures": "165", "it_is": "a whole molecule", "its_anions": [{"atom": "O", "its_metals_(and_how_many_O_each_has)": "Zn at 2.05 Å (4 O), Zn at 2.29 Å (5 O)", "Bader_charge_e": -1.31}], "hydrogen": [{"nearest_O_Å": 1.008, "next_O_Å": 1.61, "between_those_O_Å": 2.6, "nearest_O's_metals": "Zn at 2.05 Å (4 O), Zn at 2.29 Å (5 O)", "other_H_Å": 1.643, "Bader_charge_e": 0.64}, {"nearest_O_Å": 1.032, "next_O_Å": 1.5, "between_those_O_Å": 2.53, "nearest_O's_metals": "Zn at 2.05 Å (4 O), Zn at 2.29 Å (5 O)", "other_H_Å": 1.643, "Bader_charge_e": 0.64}], "from_the_chosen_site_Å": 2.61, "film's_change": {"furthest_move": "O by 0.64 Å", "move_over_0.5_Å": "1 O", "bonds_broken": "1 Zn–O", "bonds_made": "1 Ga–O"}, "its_own_atoms'_wavenumbers_cm⁻¹": [2870, 2430, 1669, 1114, 1014, 899, 412, 274, 218], "formation_energy_eV": {"r²SCAN": -1.38, "HSE06": -1.07, "DD-PBE0": -1.08, "HISS": -1.12, "HSE06, relaxed": -1.06}, "to_add_for_a_free_energy_eV": {"against": "0.01 bar of H₂O", "100 °C": 0.83}, "lowest_form_of_the_other_sort": {"it_is": "two hydroxyls", "its_anions": [{"atom": "O", "its_metals_(and_how_many_O_each_has)": "In at 2.16 Å (5 O), In at 2.19 Å (5 O), In at 2.19 Å (5 O)", "Bader_charge_e": -1.29}, {"atom": "O", "its_metals_(and_how_many_O_each_has)": "Zn at 1.99 Å (4 O), Zn at 2.12 Å (5 O)", "Bader_charge_e": -1.29}], "hydrogen": [{"nearest_O_Å": 0.98, "next_O_Å": 1.82, "between_those_O_Å": 2.75, "nearest_O's_metals": "Zn at 1.99 Å (4 O), Zn at 2.12 Å (5 O)", "other_H_Å": 1.958, "Bader_charge_e": 0.61}, {"nearest_O_Å": 1.066, "next_O_Å": 1.41, "between_those_O_Å": 2.47, "nearest_O's_metals": "In at 2.16 Å (5 O), In at 2.19 Å (5 O), In at 2.19 Å (5 O)", "other_H_Å": 1.958, "Bader_charge_e": 0.64}], "from_the_chosen_site_Å": 3.25, "film's_change": {"furthest_move": "O by 0.65 Å", "move_over_0.5_Å": "1 O", "bonds_broken": "1 Zn–O", "bonds_made": "1 Ga–O"}, "its_own_atoms'_wavenumbers_cm⁻¹": [3425, 1953, 1383, 1305, 998, 763, 484, 460, 412, 382, 292, 220], "formation_energy_eV": {"r²SCAN": -1.34, "HSE06": -1.03, "DD-PBE0": -1.04, "HISS": -1.09, "HSE06, relaxed": -1.03}, "to_add_for_a_free_energy_eV": {"against": "0.01 bar of H₂O", "100 °C": 0.82}}}], "two_hydroxyls_over_the_whole_molecule_eV": {"r²SCAN": 0.04, "HSE06": 0.04, "DD-PBE0": 0.04, "HISS": 0.03, "HSE06, relaxed": 0.03}, "note_on_the_runs": "A run of rough relaxations has up to four, with the time of all and the steps of the longest.", "run_times": ["rough r²SCAN relaxations of a search, in our DFT code, 44 runs (162 to 165 atoms): 296 to 1,200 s each on 4 vCPUs (AMD EPYC, Intel Xeon).", "relaxations with a learned potential, and not DFT (165 atoms): 7 s on one shared H100.", "r²SCAN relaxation and single point, in our DFT code, 4 runs (162 to 165 atoms): 238 to 351 s each on 8 vCPUs (AMD EPYC 9755).", "single points in HSE06, DD-PBE0, HISS, with the search for lower states, in our DFT code, 2 runs (165 atoms): 38 to 41 s each on one H100.", "HSE06 relaxation and single point, in our DFT code, 2 runs (165 atoms): 23 to 26 s each on one H100.", "r²SCAN force constants by finite differences, in our DFT code, 3 runs (162 to 165 atoms): 307 to 1,158 s each on 8 vCPUs (AMD EPYC 9755).", "the molecule H₂O in each method, with its modes, in our DFT code (3 atoms): 229 s on 8 vCPUs (AMD EPYC 9755).", "rough r²SCAN relaxations of a search, in our DFT code (162 atoms): 46 s on 8 vCPUs (AMD EPYC).", "r²SCAN relaxation and single point, in our DFT code (162 atoms): 17 s on one H200.", "single points in HSE06, DD-PBE0, HISS, with the search for lower states, in our DFT code (162 atoms): 48 s on one H200.", "HSE06 relaxation and single point, in our DFT code (162 atoms): 26 s on one H200.", "single points in r²SCAN, HSE06, DD-PBE0, HISS, with the search for lower states, in our DFT code (162 atoms): 128 s on one H200.", "single points in HSE06, with the search for lower states, in our DFT code (162 atoms): 34 s on one H200."]}